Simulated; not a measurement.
{"formula": "Rb3UPu2Se6", "space_group": "C2/m", "property": "relaxed structure and formation energy", "method": {"name": "r²SCAN+rVV10", "program": "dft", "known_error": "On compounds of Pa to Cm in our tests, with or without rVV10, it missed over 50 measured formation enthalpies by 0.07 to 0.08 eV per atom and 147 volumes by 2.2% on average."}, "notes": ["A learned potential took the relaxation's first steps, and DFT finished it. No distortion of lower symmetry was looked for, except any that an order of spins or orbitals brings, so the crystal may be unstable against one.", "The values with spin–orbit coupling rest on a further run, with no atom moved and the spins started along c. All the others leave it out. With Pa to Cm we haven't tested the coupling's effect on the formation energy against measurement, and it can differ much between functionals and between programs.", "The hull is built from a list of measured and predicted phases of these elements, in the same method. Most of those were relaxed by a learned potential and then loosely by DFT, which in a few left the potential's cell as it was.", "In our tests the cohesive energies of Th to Cm missed by up to 1 eV per atom.", "The density takes Pu's mass number as 244.", "A label such as Rb1 counts that element's sites, in the structure's order.", "The formation energy is relative to bcc Rb, α-U, distorted δ-Pu (not its usual form, antiferromagnetic in r²SCAN+rVV10, unlike the real metal) and trigonal Se.", "Our list of phases has no other structure of this formula, so none was compared.", "A partly filled 5f shell has several states in r²SCAN, and a calculation can end in one that is up to 0.1 eV per atom above the lowest, with another gap and another ranking of the magnetic orders.", "The moments on uranium and plutonium are the spins alone, without the orbital moment, which opposes the spin and is usually as large or larger. The real moments on uranium and plutonium, and their order, may be quite different, or they may vanish. With five 5f electrons plutonium's real moment is about 1 μB at most, and with six it is zero, so a larger spin here doesn't mean a larger real moment.", "Uranium and plutonium have no stable isotopes, so this crystal is radioactive.", "r²SCAN+rVV10 can choose the wrong magnetic order, or give one to a crystal that really has none."], "caution": "Some of these results are doubtful; see the notes after them.", "values": {"formation_energy_eV_per_atom": -1.764, "energy_above_hull_meV_per_atom": 0, "cohesive_energy_eV_per_atom": 4.44, "band_gap_eV": 0.13, "gap_is_direct": false, "least_direct_gap_eV": 0.24, "density_g_per_cm3": 6.33, "volume_Å3_per_atom": 31.85, "magnetic_order": "ferromagnetic", "kind_of_order_is_decided_in_this_method": false, "net_moment_μB_per_formula_unit": 13.0, "formation_energy_with_spin_orbit_eV_per_atom": -1.739, "band_gap_with_spin_orbit_eV": 0.12, "dimensions_of_bonding": 3, "is_polar": false, "nearest_neighbours_Å": {"U–Se": 2.94, "Pu–Se": 2.95, "Rb–Se": 3.43}, "neighbours": {"Rb1": "6 Se (4 at 3.43 and 2 at 3.44 Å) [RbSe₆ octahedron, angles 78 to 102°]", "Rb2": "6 Se (2 at 3.43 and 4 at 3.44 Å) [RbSe₆ octahedron, angles 77 to 102°]", "U": "6 Se at 2.94 Å [USe₆ octahedron, angles 86 to 94°]", "Pu": "6 Se (2 at 2.95 and 4 at 2.96 Å) [PuSe₆ octahedron, angles 85 to 95°]", "Se1": "1 U at 2.94 Å, 2 Pu at 2.96 Å and 3 Rb at 3.44 Å", "Se2": "1 U at 2.94 Å, 2 Pu at 2.95 and 2.96 Å and 3 Rb (2 at 3.43 and 1 at 3.44 Å)"}, "lowest_mixture_of_other_formulas": [{"formula": "RbPuSe2", "space_group": "R-3m", "share_of_atoms": 0.667, "formation_energy_eV_per_atom": -1.82, "structure_is_by_analogy": true}, {"formula": "RbUSe2", "space_group": "R-3m", "share_of_atoms": 0.333, "formation_energy_eV_per_atom": -1.616, "structure_is_from": "Alexandria"}], "energy_above_that_mixture_meV_per_atom": -11}, "structure": {"cell": {"a": 7.452, "b": 13.037, "c": 8.259, "beta": 107.68}, "sites": [["Rb", "2a", 0, 0, 0], ["Rb", "4g", 0, 0.3324, 0], ["U", "2d", 0, 0.5, 0.5], ["Pu", "4h", 0, 0.1664, 0.5], ["Se", "4i", 0.235, 0, 0.7006], ["Se", "8j", 0.2325, 0.3342, 0.7]], "relaxed_in": "r²SCAN+rVV10", "before_relaxation": {"source": "a calculated one from the Alexandria database", "space_group": "C2/m", "cell": {"a": 7.456, "b": 12.915, "c": 8.355, "beta": 107.31}, "sites": [["Rb", "2a", 0, 0, 0], ["Rb", "4g", 0, 0.3317, 0], ["U", "2d", 0, 0.5, 0.5], ["Pu", "4h", 0, 0.1665, 0.5], ["Se", "4i", 0.2392, 0, 0.6957], ["Se", "8j", 0.2282, 0.3369, 0.6954]]}}, "notes_on_the_results": {"notes": ["Through its 6 Se, U shares edges with 6 Pu. Through its 6 Se, Pu shares edges with 3 U and 3 Pu. That count leaves out Rb.", "The magnetic order is undecided, since the states that were compared may fill their orbitals differently.", "The band gap is indirect, from the zone-boundary point k = (0.5, 0.5, −0.5) to the zone-boundary point k = (0, 0, 0.5). Both edges of the gap belong to the majority spin. The least direct gap within one spin lies at a point near k = (0.57, 0, −0.05). r²SCAN puts the filled 5f levels of uranium and plutonium too high and the empty ones too low, so the real gap may be much wider than r²SCAN's. Here k is in the reciprocal axes of the conventional cell.", "Spin–orbit coupling changes the gap by at most a third, and on average narrows the direct gaps by under a third of the least one, so the bands are taken not to be inverted by it. Its band edges with spin–orbit coupling were looked for only at likely k-points, since a full search ended in a higher state. So its gap with that may be too wide."]}, "run_times": {"relaxation_and_ground_state": ["The learned potential PET-OMat, first guess at the structure, which DFT may not use (12 atoms): 7 s on 4 vCPUs (AMD EPYC).", "r²SCAN+rVV10 single point (12 atoms, 3×3×3 k-mesh, spin-polarised): 17 min on 4 vCPUs (Intel Xeon).", "r²SCAN+rVV10 single point, 17 runs (spin-polarised): from 32 s (12 atoms, 4×4×4 k-mesh, light settings) to 16 min (24 atoms, 32 k-points, light settings) on 16 vCPUs, summing to 2.1 h.", "r²SCAN+rVV10 single point, 2 runs (24 atoms, 64 k-points, spin-polarised): 42 to 78 min each on 32 vCPUs (Intel Xeon).", "r²SCAN+rVV10 relaxation, with its SCF unconverged, 4 runs (spin-polarised): from 4.7 min (12 atoms, 100 k-points) to 9.6 min (24 atoms, 64 k-points) on 16 vCPUs (Intel Xeon), summing to 27 min.", "r²SCAN+rVV10 relaxation (12 atoms, 100 k-points, spin-polarised, 5 steps): 40 min on 16 vCPUs (Intel Xeon).", "r²SCAN+rVV10 relaxation, 3 runs (spin-polarised): from 16 min (12 atoms, 240 k-points, 2 steps) to 2.4 h (24 atoms, 32 k-points, 7 steps) on 32 vCPUs (Intel Xeon), summing to 3.7 h.", "r²SCAN+rVV10 single point, with its SCF unconverged (12 atoms, 128 k-points, spin-polarised): 4.5 min on 16 vCPUs (Intel Xeon).", "r²SCAN+rVV10 single point with band energies, 4 runs (12 atoms, spin-polarised): from 6.3 min to 26 min (both of those: 240 k-points, bands at 120 k-points) on 16 vCPUs, summing to 59 min.", "r²SCAN+rVV10 single point with band energies, with its SCF unconverged, 3 runs (12 atoms, spin-polarised): from 1.7 min (40 k-points, bands at 18 k-points) to 6.8 min (240 k-points, bands at 40 k-points) on 16 vCPUs (Intel Xeon), summing to 14 min.", "r²SCAN+rVV10+SOC single point with band energies, 2 runs (12 atoms, 40 k-points): 31 min (with a search for the band edges over many further k-points) and 37 min (bands at 18 k-points) on 16 vCPUs.", "Together these used 274 vCPU-hours."]}}